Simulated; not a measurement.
{"formula": "TiVCr", "space_group": "Imma", "property": "electric field gradients and quadrupole couplings", "method": {"name": "r²SCAN", "program": "dft", "known_error": "In our tests on 74 crystals, 83 quadrupole couplings of various elements lay typically 10% from the measured ones, and within 25% four times in five, though small ones can be far off."}, "notes": ["The gradients are for atoms at rest. Vzz is the tensor's principal value of largest size. A coupling is the size of eQVzz/h, for the isotope's tabulated quadrupole moment Q (Stone, IAEA, INDC(NDS)-0833, 2021).", "The remaining notes are on the crystal's structure and ground state.", "r²SCAN puts the magnetic metals Cr, Fe and Co too low in energy beside many of their compounds, so one that has been made can seem unstable, most of all where that element is among its competing phases."], "caution": "Some of these results are doubtful; see the notes after them.", "values": {"sites": {"Ti": {"Vzz_1e21_V_per_m2": -0.18, "asymmetry": 0.38, "isotope": "49Ti", "quadrupole_coupling_size_MHz": 1.05, "highest_NQR_line_MHz": 0.221}, "V": {"Vzz_1e21_V_per_m2": -0.92, "asymmetry": 0.66, "Vzz_axis": "along b (towards a neighbouring V)", "isotope": "51V", "quadrupole_coupling_size_MHz": 1.15, "highest_NQR_line_MHz": 0.236}, "Cr": {"Vzz_1e21_V_per_m2": 2.19, "asymmetry": 0.52, "isotope": "53Cr", "quadrupole_coupling_size_MHz": 7.95, "highest_NQR_line_MHz": 4.15}}}, "structure": {"cell": {"a": 4.793, "b": 5.097, "c": 6.865}, "sites": [["Ti", "4e", 0, 0.25, 0.6232], ["V", "4a", 0, 0, 0], ["Cr", "4c", 0.25, 0.25, 0.25]], "relaxed_in": "r²SCAN", "starting_structure": "a calculated one from the Alexandria database"}, "ground_state": {"method": "r²SCAN", "program": "dft", "energy_above_hull_meV_per_atom": 77, "magnetic_order": "none"}, "notes_on_the_results": {"notes": ["By Löwdin's projections, V's d orbitals hold 4.03 electrons, and dxy + dx²−y² − (dxz + dyz)/2 − dz² is −0.06, with z along the axis of Vzz. These counts move charge from anions to cations, so they compare only between sites with like neighbours, and to about 0.03 electron. A positive imbalance makes Vzz more positive, but uneven p orbitals, which aren't counted, often outweigh it.", "At Ti and Cr, a coarser mesh of k-points may change the gradient by up to a quarter, or by 0.04 × 10²¹ V/m² where it is small."]}, "run_times": {"this_property": ["r²SCAN single point with electric field gradients (6 atoms, 17×17×17 k-mesh): 17 s on 16 vCPUs (AMD EPYC).", "r²SCAN single point with electric field gradients (6 atoms, 13×13×13 k-mesh): 25 s on 4 vCPUs (AMD EPYC).", "r²SCAN single point (6 atoms, 1,152 k-points): 14 s on 4 vCPUs (AMD EPYC).", "Together these used 7.1 vCPU-minutes."]}}